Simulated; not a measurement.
{"formula": "Mg2BiBr", "space_group": "Cmcm", "property": "effective masses", "method": {"name": "r²SCAN+rVV10 without spin–orbit coupling or phonons, as the bare bands' conductivity masses, averaged over each edge's carriers at 300 K", "program": "The DFT code and BoltzTraP2 26.3.1", "known_error": "Without spin–orbit coupling, masses in compounds of Tl, Pb, Bi, Po or At can be far off, and in our tests on two lead chalcogenides were about four times the measured ones or more."}, "notes": ["The layers lie in the ac plane.", "A carrier's mass is the harmonic mean over directions.", "The distance to the next band is the least at one k-point, among the states within 0.1 eV of the edge.", "Spin–orbit coupling on its heavy atoms can change the masses markedly.", "The remaining notes are on the crystal's structure and ground state.", "Without spin–orbit coupling, the gap in r²SCAN+rVV10 of a compound of Pb, Bi or Po can be far wider than the real one, as it is in PbTe and Bi₂Te₃.", "With spin–orbit coupling a gap in r²SCAN+rVV10 is usually too narrow, so it needn't be nearer the real one than the gap without."], "values": {"electron_mass_mₑ": 0.15, "electron_masses_by_direction_mₑ": {"along a": 0.091, "along c": 0.23, "along b": 0.24}, "electron_mass_within_layers_mₑ": 0.13, "electron_density_of_states_mass_mₑ": 0.16, "effective_density_of_conduction_states_at_300_K_per_cm3": 1.7e+18, "conduction_bottom_at": "Γ", "distance_to_the_next_conduction_band_eV": 0.36, "hole_mass_mₑ": 0.26, "hole_masses_by_direction_mₑ": {"along a": 0.098, "along c": 0.89, "along b": 12}, "hole_mass_within_layers_mₑ": 0.18, "hole_density_of_states_mass_mₑ": 0.81, "effective_density_of_valence_states_at_300_K_per_cm3": 1.8e+19, "valence_top_at": "Γ", "distance_to_the_next_valence_band_eV": 0.52}, "structure": {"cell": {"a": 4.575, "b": 16.101, "c": 6.869}, "sites": [["Mg", "8f", 0, 0.1682, 0.0075], ["Bi", "4c", 0, 0.3207, 0.25], ["Br", "4c", 0, 0.0496, 0.25]], "relaxed_in": "r²SCAN+rVV10", "starting_structure": "a calculated one from the Alexandria database"}, "ground_state": {"method": "r²SCAN+rVV10", "program": "dft", "energy_above_hull_meV_per_atom": 69, "magnetic_order": "none"}, "notes_on_the_results": {"notes": ["The remaining notes are on the crystal's structure and ground state.", "The crystal's relaxation began in space group P-1 with 8 atoms in the primitive cell, and ended within 0.03 Å of the higher symmetry of space group Cmcm."]}, "run_times": {"this_property": ["r²SCAN+rVV10 single point with band energies, 6 runs (8 atoms, 40 k-points): from 6 s (bands at 70 k-points) to 17 s (bands at 320 k-points) on 16 vCPUs, summing to 64 s.", "BoltzTraP2, band interpolation and Boltzmann transport (8 atoms, 4 bands, 609 irreducible k-points): 27 s on 4 vCPUs (AMD EPYC).", "Together these used 19 vCPU-minutes."]}}